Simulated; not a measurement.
{"property": "migration barrier of a dopant or an impurity", "host": "TaN", "host_structure": "WC-type", "guest": "In", "defect": "In on a site of Ta, paired with a vacancy of Ta", "definition": "The highest point of the lowest path that was found on which the guest can travel without end in at least one direction, counted from the defect's lowest form (a form is a relaxed local minimum). As for diffusion in equilibrium, the path needn't pass through that form, though a guest that starts there has to get out of it first. Only paths on which the vacancy stays within 4.2 Å of the guest's site count, so the path has any way that the vacancy needs round the guest as well as their exchange. At most one host atom may be on a site of another element, and it has to stay near the guest. It leaves out the energy to form the vacancy.", "method": "Plane-wave PAW DFT in our DFT code, on the host's r²SCAN lattice, with the supercell fixed and all atoms free. Forms were relaxed from many starts and joined by climbing-image elastic bands, in r²SCAN at 420 eV, in 96 sites with 2×2×2 k-points. In all it took 11 relaxations and 20 bands in r²SCAN. r²SCAN's barrier is from single points on the deciding structures, at 520 eV with 5×5×4 k-points. It has no spin polarisation. There is no zero-point, thermal, spin–orbit or added dispersion term.", "known_errors": "r²SCAN missed 10 measured activation energies of solutes in Cu and Al by 0.23 eV on average (at worst 0.56 too low). No other host was checked. The search can miss a lower form or path. A second one, with other random starts and twice the effort, moved 3 of 97 barriers by over 0.1 eV. VASP, on the same structures, came within 0.02 eV of 18 r²SCAN barriers of closed-shell defects in hosts with a gap, on average, and 0.11 at worst.", "migration_barrier_eV": {"r2SCAN": 4.06}, "r2SCAN_barrier_is_for_travel": "within the (0 0 1) plane", "highest_hop_in_which_the_guest_moves": {"top_over_the_lowest_form_eV": {"r2SCAN": 1.73}, "top_over_its_own_lower_end_in_r2SCAN_as_relaxed_eV": 1.66}, "directions": {"about": "These are r²SCAN's as relaxed, and those by extent count from form A. Directions and planes are in the conventional cell, and stand for their equivalents, which together may span more dimensions than one path does. All but the lowest had a lighter search, and so are upper bounds.", "r2SCAN_barriers_by_extent_of_travel_eV": {"within the (0 0 1) plane": 3.99, "in all three dimensions": 4.19}}, "path": {"about": "Structures and energies here are r²SCAN's as relaxed, before the final single points, and energies count from form A. A letter stands for all of a form's copies by symmetry, and a hop may be taken either way. Up to five of the lowest forms are listed, with those on the path. Other atoms than those named may lie well off their sites.", "forms": {"A": {"r2SCAN_energy_eV": 0.0, "is": "In on a site of Ta, with a site of Ta empty 2.9 Å from its own. Nearest to the guest are 6 N at 2.29 to 2.35 Å and 1 Ta at 2.83 Å."}, "B": {"r2SCAN_energy_eV": 0.15, "is": "In 0.4 Å from a site of Ta, with a site of Ta empty 2.9 Å from its own. Nearest to the guest are 3 N at 2.24 to 2.25 Å and 3 N at 2.59 to 2.60 Å."}, "C": {"r2SCAN_energy_eV": 0.87, "is": "In on a site of Ta, with a site of Ta empty 4.1 Å from its own. Nearest to the guest are 6 N at 2.32 to 2.38 Å and 1 Ta at 2.90 Å."}, "D": {"r2SCAN_energy_eV": 4.33, "is": "In 0.6 Å from a site of Ta, with a site of Ta empty 2.9 Å from its own. Nearest to the guest are 2 N at 2.20 Å and 2 N at 2.61 to 2.74 Å."}, "E": {"r2SCAN_energy_eV": 6.05, "is": "In between the sites, which leaves two sites empty, 2.2 Å apart, and a host atom on another element's site. Nearest to the guest are 1 N at 2.13 Å, 1 N at 2.42 Å, 1 Ta at 2.64 Å and 1 N at 2.66 Å."}}, "hops": [{"hop": 1, "between": ["A", "A"], "largest_moves": "Ta by 3.0 Å", "r2SCAN_energies_along_it_eV": [0.0, 0.88, 2.57, 3.65, 3.99, 3.65, 2.57, 0.88, 0.0], "is_the_highest": true}, {"hop": 2, "between": ["A", "A"], "largest_moves": "Ta by 2.8 Å", "r2SCAN_energies_along_it_eV": [0.0, 0.92, 2.83, 3.39, 3.06, 1.96, 0.63, 0.0]}, {"hop": 3, "between": ["A", "A"], "largest_moves": "In by 2.9 Å", "r2SCAN_energies_along_it_eV": [0.0, 0.56, 1.44, 1.66, 1.53, 1.09, 0.4, 0.01]}], "a_sequence_of_hops_that_repeats": [1, 2, 3], "at_the_highest_saddle": "Nearest to the guest are 2 N at 2.15 Å, 4 N at 2.43 Å and 1 Ta at 2.57 Å."}, "r2SCAN_as_relaxed_by_sites_in_the_supercell_eV": {"96": 3.99}, "structures": {"about": "The cells are the host's r²SCAN ones. The atoms are those within 4.5 Å of the guest, in Å from it, as r²SCAN relaxed them. The saddle needn't lie beside the lowest form.", "space_group": "P-6m2 (187)", "conventional_cell_ang": [[2.936, 0.0, 0.0], [-1.468, 2.543, 0.0], [0.0, 0.0, 2.885]], "supercell_ang": [[0.0, -10.171, 0.0], [-8.808, 5.085, 0.0], [0.0, 0.0, -11.538]], "lowest_form": ["In 0.00 0.00 0.00", "N 1.45 -0.89 -1.54", "N 1.45 -0.89 1.54", "N 0.03 1.81 -1.49", "N 0.03 1.81 1.49", "N -1.55 -0.86 -1.53", "N -1.55 -0.86 1.53", "Ta 1.45 -2.43 0.00", "Ta 0.00 0.02 -2.89", "Ta 0.00 0.02 2.89", "Ta -2.94 0.03 0.00", "Ta -1.51 -2.53 0.00", "Ta -1.47 2.58 0.00", "Ta 1.50 2.62 0.00", "N -0.01 -3.35 -1.43", "N -0.01 -3.35 1.43", "N -2.93 1.72 -1.43", "N -2.93 1.72 1.43", "N 2.91 1.84 -1.47", "N 2.91 1.84 1.47", "Ta 2.94 0.03 2.76", "Ta 2.94 0.03 -2.76", "Ta 1.46 -2.50 -2.89", "Ta 1.46 -2.50 2.89", "Ta -1.49 -2.51 -2.89", "Ta -1.49 -2.51 2.89", "Ta -2.94 0.03 -2.89", "Ta -2.94 0.03 2.89", "Ta -1.45 2.58 -2.88", "Ta -1.45 2.58 2.89", "Ta 1.48 2.60 -2.89", "Ta 1.48 2.60 2.89"], "highest_saddle": ["In 0.00 0.00 0.00", "N -1.28 -0.74 -1.57", "N -1.28 -0.74 1.57", "N 1.83 -0.62 -1.48", "N 0.38 1.89 -1.48", "N 0.38 1.89 1.48", "N 1.83 -0.62 1.48", "Ta 2.23 1.29 0.00", "Ta -1.20 -2.43 0.00", "Ta -2.71 0.18 0.00", "Ta -1.10 2.70 0.00", "Ta 1.78 -2.30 0.00", "Ta 0.34 0.19 -2.89", "Ta 0.34 0.19 2.89", "N -2.60 1.87 -1.43", "N 0.32 -3.19 -1.43", "N -2.60 1.87 1.43", "N 0.32 -3.19 1.43", "Ta -2.62 0.18 -2.90", "Ta -1.15 -2.36 -2.90", "Ta -2.62 0.18 2.90", "Ta -1.15 -2.36 2.90", "Ta -1.11 2.72 -2.87", "Ta 1.80 -2.32 -2.87", "Ta -1.11 2.72 2.87", "Ta 1.80 -2.32 2.87", "N 3.33 1.92 -1.52", "N 3.33 1.92 1.52", "Ta 1.80 2.77 -2.83", "Ta 1.80 2.77 2.83", "Ta 3.30 0.18 2.83", "Ta 3.30 0.18 -2.83", "N -4.12 -0.66 -1.43", "N -2.63 -3.23 -1.43", "N -4.12 -0.66 1.43", "N -2.63 -3.23 1.43"]}, "warnings_in_any_run_including_those_set_aside": {"cutoff_below_recommended": "The cutoff of 420 eV is below the recommended 500 eV.", "neb_end_point": "The last end point has a residual force of 0.126 eV/Å, so the barrier from this end point is underestimated.", "neb_electronic_states": "The barrier may be based on energies from two different electronic states."}, "run_times": ["a stretch of the search, which is many r²SCAN relaxations and elastic bands, in our DFT code, 2 runs (95 atoms): 614 to 6,012 s each on 16 vCPUs (AMD EPYC).", "r²SCAN single point, at the higher cutoff and on the finer mesh, in our DFT code, 4 runs (95 atoms): 262 to 351 s each on 16 vCPUs (AMD EPYC)."]}